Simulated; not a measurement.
{"material": "amorphous Nb₆₉Al₃₁ oxide", "family": "optical oxide films and glasses", "design": {"base": "Nb", "second": "Al", "second_percent": 31, "third": null, "third_percent": 0, "fourth": null, "fourth_percent": 0}, "nominal_atomic_percent": {"Al": 9.72, "Nb": 21.63, "O": 68.65}, "method": "One cell of this glass, which learned potentials quenched from the melt and DFT then relaxed. One cell's values scatter about the glass's. Springs kept the hot anions from pairing. So fast a quench leaves more disorder than a real glass has, and the composition may really crystallise or unmix. VASP then calculated the cells in r²SCAN+rVV10 at one k-point, without spin. A cell counts as relaxed if no force is over 0.15 eV/Å. A learned potential proposes how the ions follow a strain or a field, and directions in which it slides are pinned. That can leave one cell's modulus a fifth too high. The moduli are Voigt's averages, an upper bound. Neighbours are counted within 1.32 times the cation's usual distance to its three nearest anions, and their means are over the cations. The mean bond length averages each kind of bond's median. The formation energy is from the elements' crystals and molecules, whose runs had their own cutoff and k-meshes, with no correction. The electrons' responses are plain r²SCAN's. The spectrum is of independent electrons on a finer mesh, with the empty bands raised by HSE06's shift. Tauc's line is fitted where α is 30,000 to 200,000 per cm, and no gap is given where it ends well below the cells' lowest transitions. The index is at 633 nm, from ε∞ in a finite field, with that spectrum's dispersion.", "check_against_measurements": {"summary": "Against measurements on dense films and bulk glasses of oxides and oxynitrides, this method's mean error, and its root-mean-square error in a change, were: density 1% low and 5% (45 cases); Young's modulus 18% low and 21% (29 cases); index 1% high and 3% (34 cases); dielectric constant κ 3% low and 37% (76 cases); Tauc gap 13% low and 23% (31 cases, and 1 with no value). Over amorphous materials of all sorts, they were 1% high and 2% for 50 bond lengths, and 1% high and 13% for 53 coordination numbers. No formation energy or thermal conductivity was compared.", "properties": {"density": {"bar": "met", "least_change_taken_as_resolved": "12%"}, "Young's modulus": {"bar": "missed, with an error in a change of 21% (23% among films), against a bar of 11% and 64% for predicting no change", "least_change_taken_as_resolved": "26%"}, "refractive index": {"bar": "missed, with an error in a change of 4.1% among films, against a bar of 3.5% and 19% for predicting no change", "least_change_taken_as_resolved": "7%"}, "dielectric constant κ": {"bar": "missed, with an error in a change of 37% (45% among films), against a bar of 15% and 90% for predicting no change", "least_change_taken_as_resolved": "57%"}, "Tauc gap": {"bar": "missed, with an error in a change of 23%, against a bar of 9% and 39% for predicting no change", "least_change_taken_as_resolved": "26%"}, "mean bond length": {"bar": "missed, with an error in a change of 2.7% among films, against a bar of 2% and 22% for predicting no change", "least_change_taken_as_resolved": "4%"}, "mean coordination number": {"bar": "missed, with an error in a change of 13% (15% among films), against a bar of 10% and 69% for predicting no change", "least_change_taken_as_resolved": "17%"}}}, "atoms_in_the_cell": {"Al": 10, "Nb": 22, "O": 70}, "density_g_per_cm3": 4.161, "youngs_modulus_gpa": 86.926, "mean_coordination": 5.375, "mean_bond_length_angstrom": 1.919, "formation_energy_ev_per_atom": -2.943, "bulk_modulus_gpa": 61.381, "shear_modulus_gpa": 34.386, "failures": [], "structure_from_the_learned_potential": {"cubic_cell_side_angstrom": 11.204, "positions_angstrom": {"Al": [[0.061, 8.821, 9.95], [6.28, 5.036, 7.213], [10.229, 1.658, 2.624], [8.844, 7.957, 10.649], [6.306, 7.036, 9.227], [6.434, 9.842, 9.479], [4.168, 9.057, 7.322], [2.841, 0.575, 7.184], [9.351, 6.687, 7.936], [4.985, 11.016, 5.155]], "Nb": [[1.188, 1.127, 0.019], [2.62, 8.682, 4.277], [7.744, 10.41, 3.562], [8.406, 10.427, 6.691], [8.464, 7.395, 2.589], [3.968, 2.94, 5.197], [5.515, 1.883, 2.417], [6.741, 7.677, 5.425], [0.624, 9.282, 6.804], [8.815, 10.87, 0.599], [4.538, 1.777, 9.972], [10.649, 6.888, 4.77], [9.248, 3.272, 11.172], [3.234, 10.095, 10.342], [0.347, 3.358, 5.169], [2.65, 3.874, 2.13], [7.753, 2.089, 7.986], [11.114, 3.74, 8.629], [6.234, 5.069, 1.094], [2.204, 7.341, 0.886], [3.386, 5.22, 8.999], [3.021, 5.814, 5.407]], "O": [[8.81, 0.563, 2.445], [0.703, 7.732, 11.202], [9.13, 2.756, 9.034], [2.6, 8.671, 6.284], [10.217, 5.139, 7.912], [4.057, 3.591, 9.847], [5.259, 5.659, 8.542], [6.985, 8.511, 3.643], [4.99, 10.833, 9.989], [1.425, 6.477, 4.738], [3.064, 9.501, 8.672], [6.614, 3.269, 2.556], [4.756, 3.862, 6.571], [8.643, 6.862, 4.567], [6.228, 0.138, 2.781], [7.557, 4.016, 0.075], [6.042, 6.255, 10.927], [9.178, 1.303, 11.054], [2.063, 5.677, 1.726], [4.483, 4.562, 1.4], [1.319, 10.955, 6.966], [3.732, 2.371, 2.937], [3.803, 7.254, 4.254], [0.377, 2.011, 9.872], [2.996, 6.313, 10.352], [2.731, 1.719, 5.853], [4.283, 10.818, 6.769], [0.127, 0.781, 1.514], [5.227, 8.499, 5.979], [8.792, 6.914, 0.812], [3.725, 10.164, 4.164], [7.307, 3.617, 7.141], [10.668, 1.983, 4.262], [6.175, 5.956, 5.718], [5.346, 1.855, 0.554], [3.539, 8.651, 0.264], [10.576, 4.92, 4.951], [5.236, 1.564, 4.766], [2.068, 4.14, 5.786], [10.504, 4.401, 10.469], [10.309, 7.439, 6.56], [10.07, 10.084, 7.357], [10.369, 7.292, 2.925], [1.673, 4.339, 8.701], [7.24, 10.63, 11.066], [7.313, 8.348, 9.995], [7.388, 10.836, 8.289], [1.364, 3.536, 3.398], [0.544, 8.77, 4.864], [3.087, 0.687, 0.065], [0.84, 8.485, 8.416], [6.711, 10.591, 5.249], [3.172, 1.243, 8.762], [9.902, 7.574, 9.348], [3.133, 6.157, 7.252], [5.418, 8.529, 8.57], [2.017, 8.402, 2.451], [8.488, 1.185, 6.545], [9.831, 9.514, 10.875], [3.833, 4.599, 4.107], [8.532, 9.32, 2.032], [6.989, 6.092, 2.473], [1.185, 10.395, 10.473], [1.925, 2.865, 0.766], [9.815, 3.106, 1.711], [6.115, 1.924, 8.986], [11.193, 2.778, 6.958], [9.128, 10.35, 4.773], [7.595, 6.268, 8.097], [7.876, 8.539, 6.66]]}}, "structure_relaxed_by_dft": {"cubic_cell_side_angstrom": 11.107, "positions_angstrom": {"Al": [[10.858, 8.948, 9.651], [6.004, 4.821, 6.937], [10.422, 1.616, 2.718], [8.662, 7.846, 10.653], [6.154, 6.835, 9.042], [6.314, 9.65, 9.417], [4.293, 9.107, 7.143], [2.675, 0.602, 7.01], [9.167, 6.889, 7.686], [5.098, 10.756, 5.094]], "Nb": [[1.127, 1.201, 11.079], [2.763, 8.523, 4.02], [8.056, 10.414, 3.885], [8.791, 10.329, 7.082], [8.203, 7.317, 2.792], [3.673, 2.813, 4.687], [5.571, 1.748, 2.31], [6.855, 7.542, 5.765], [1.219, 8.919, 6.872], [8.357, 10.709, 0.8], [4.42, 1.708, 9.815], [11.042, 6.711, 4.78], [9.212, 3.201, 0.123], [3.004, 10.092, 9.989], [0.607, 3.172, 5.362], [2.591, 3.961, 1.975], [7.645, 2.115, 7.891], [10.773, 3.927, 8.667], [6.12, 5.051, 1.108], [1.971, 7.305, 0.662], [3.233, 5.165, 8.884], [3.52, 5.737, 5.299]], "O": [[9.145, 0.417, 2.662], [0.455, 7.883, 11.061], [8.816, 2.903, 9.064], [2.966, 8.36, 6.126], [9.883, 5.232, 7.805], [3.844, 3.461, 9.628], [5.199, 5.35, 8.441], [7.197, 8.613, 4.058], [4.813, 10.686, 9.623], [1.804, 6.431, 4.539], [2.873, 9.456, 8.237], [6.454, 3.274, 2.523], [4.678, 3.835, 6.021], [8.052, 6.502, 4.715], [6.683, 0.206, 2.505], [7.551, 3.994, 0.306], [5.971, 6.093, 10.738], [8.744, 1.265, 0.078], [1.76, 5.645, 1.6], [4.327, 4.543, 1.2], [1.215, 10.74, 6.784], [3.739, 2.316, 2.666], [4.061, 7.201, 4.016], [11.05, 2.177, 10.057], [2.915, 6.302, 10.255], [2.384, 1.749, 5.672], [4.2, 10.884, 6.621], [0.437, 0.811, 1.601], [5.535, 8.948, 5.816], [8.591, 6.896, 0.995], [3.817, 10.039, 4.001], [7.213, 3.543, 6.861], [10.741, 1.936, 4.384], [5.486, 6.153, 5.841], [5.31, 1.795, 0.42], [3.276, 8.672, 11.103], [10.803, 4.842, 5.032], [4.992, 1.403, 4.476], [2.246, 4.191, 5.68], [10.252, 4.557, 10.47], [10.515, 7.374, 6.454], [10.171, 9.95, 8.176], [10.092, 7.103, 3.223], [1.459, 4.434, 8.733], [6.839, 10.311, 11.063], [7.157, 8.114, 9.85], [7.338, 10.657, 8.286], [1.646, 3.263, 3.458], [0.877, 8.663, 4.85], [3.032, 0.652, 0.006], [0.86, 8.14, 8.478], [6.89, 11.008, 5.198], [2.881, 1.125, 8.679], [9.638, 7.526, 9.26], [3.076, 6.013, 7.193], [5.306, 8.346, 8.398], [2.054, 8.322, 2.274], [8.81, 1.141, 6.808], [9.461, 9.502, 10.864], [3.821, 4.584, 3.753], [8.41, 9.202, 2.19], [6.589, 6.234, 2.49], [1.024, 10.449, 10.181], [1.922, 2.93, 0.599], [9.924, 3.046, 1.811], [5.932, 1.891, 8.72], [11.102, 2.799, 7.097], [9.385, 10.152, 5.168], [7.328, 6.307, 7.59], [8.209, 8.419, 6.87]]}}, "run_times": ["melt and quench on the learned potential PET-MAD-S 1.6 (with VASP's single points, to correct its pressure), 6 runs (102 atoms): 6,811 to 16,386 s each on 4 vCPUs (AMD EPYC).", "r²SCAN+rVV10 relaxation in VASP, 6 runs (102 atoms): 382 to 1,905 s each on 16 vCPUs (AMD EPYC, Intel Xeon).", "r²SCAN response to a field in VASP, 4 runs (102 atoms): 2,357 to 4,328 s each on 16 vCPUs (AMD EPYC).", "r²SCAN+rVV10 force constants in VASP, 4 runs (102 atoms): 548 to 1,083 s each on 16 vCPUs (AMD EPYC).", "r²SCAN+rVV10 elastic constants in VASP, 5 runs (102 atoms): 969 to 2,019 s each on 16 vCPUs (AMD EPYC, Intel Xeon).", "HSE06 levels in VASP, 4 runs (102 atoms): 232 to 569 s each on 16 vCPUs (AMD EPYC).", "r²SCAN optical spectrum in VASP, 4 runs (102 atoms): 478 to 1,546 s each on 16 vCPUs (AMD EPYC, Intel Xeon).", "r²SCAN response to a field in VASP (again, by damped steps, as the Born charges had missed their sum rule) (102 atoms): 6,676 s on 16 vCPUs (AMD EPYC).", "r²SCAN+rVV10 elastic constants in VASP, with no result: 1,261 s on 16 vCPUs (AMD EPYC)."]}